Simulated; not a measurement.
{"formula": "VNi4Zn3", "space_group": "P4/mmm", "property": "Bader charges", "method": {"name": "r²SCAN, with Bader's analysis of the density", "program": "our DFT code", "known_error": "In our tests on over 100 crystals, our DFT code's and VASP's mean charges of an element differed by 0.01 e in the median, and by about 0.3 e at most, in perchlorates, where our DFT code's match a calculation with all the electrons."}, "notes": ["Sites are numbered by element in the order of the structure's list, and are given only where an element's atoms differ by 0.05 e or more.", "A Bader charge is not an oxidation state: in a salt it's usually smaller, and in an alloy it also counts how the atoms share the space.", "Our own script averages the atoms' charges, and gives any maximum of the density on a bond between two like atoms of a non-metal or metalloid to those atoms.", "Electrons between the atoms, as in an electride, count as an atom's unless the density has a maximum there."], "values": {"mean_charges_e": {"V": 0.89, "Ni": -0.38, "Zn": 0.21}, "charges_of_unlike_sites_e": {"Ni1": -0.54, "Ni2": -0.23}, "mean_basin_volumes_Å3": {"V": 10.1, "Ni": 12.3, "Zn": 11.1}}, "structure": {"cell": {"a": 2.608, "c": 13.614}, "sites": [["V", "1a", 0, 0, 0], ["Ni", "2h", 0.5, 0.5, 0.1272], ["Ni", "2h", 0.5, 0.5, 0.3763], ["Zn", "1b", 0, 0, 0.5], ["Zn", "2g", 0, 0, 0.2535]], "relaxed_in": "r²SCAN", "starting_structure": "a calculated one from the Alexandria database"}, "ground_state": {"method": "r²SCAN", "program": "our DFT code", "energy_above_hull_meV_per_atom": 11, "magnetic_order": "none"}, "run_times": {"this_property": ["Our DFT code, r²SCAN single point with Bader charges (8 atoms, 968 k-points): 36 s on 4 vCPUs (AMD EPYC)."]}}